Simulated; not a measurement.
{"formula": "HgCd2Se3", "space_group": "Cc", "property": "point defect", "of": {"defect": "In on Cd's site", "site": ["Cd", "4a", 0.4986, 0.083, 0.5007]}, "method": {"name": "DD-RSH-CAM supercell at one k-point, with the atoms held where r²SCAN+rVV10 left them after a search in PBEsol, and corrected for its size", "program": "VASP 6.6.1, with our DFT code for the band gap and the permittivities, and pydefect 0.10.1 for the correction", "known_error": "Seventeen donors' levels were 0.19 eV from measured ones on average, but the six deeper than 0.1 eV were 0.4 off and the worst 1.7."}, "notes": ["Those differ slightly, which adds to the error of any difference between the runs, and can by itself fail a check.", "Only the nearest neighbours are listed, so longer bonds may be left out.", "A shallow level's depth isn't the hybrid's own, since the model takes its mass and permittivity from the study in r²SCAN.", "The remaining notes are on the crystal's structure and ground state.", "With spin–orbit coupling a gap in r²SCAN+rVV10 is usually too narrow, so it needn't be nearer the real one than the gap without."], "caution": "Some of these results are doubtful; see the notes after them.", "structure": {"cell": {"a": 7.488, "b": 12.97, "c": 7.495, "beta": 109.52}, "sites": [["Hg", "4a", 0, 0.0839, 0], ["Cd", "4a", 0.0005, 0.25, 0.5007], ["Cd", "4a", 0.4986, 0.083, 0.5007], ["Se", "4a", 0.3732, 0.4159, 0.1234], ["Se", "4a", 0.3744, 0.2486, 0.627], ["Se", "4a", 0.3773, 0.0836, 0.127]], "relaxed_in": "r²SCAN+rVV10", "starting_structure": "a calculated one from the Alexandria database"}, "values": {"host_band_gap_eV": 1.27, "stable_charges": [1, 0], "transition_levels": [{"charges": "+1/0", "above_valence_band_eV": 1.27, "below_conduction_band_eV": 0.0, "kind": "shallow donor"}]}, "ground_state": {"method": "r²SCAN+rVV10", "program": "our DFT code", "energy_above_hull_meV_per_atom": 12, "magnetic_order": "none"}, "notes_on_the_results": {"notes": ["Charges from +1 to −1 were calculated, in a supercell of 48 atoms whose images lie 11.4 Å apart. There, at one mean-value k-point, away from Γ, VASP relaxed nine defect structures with PBEsol, and then, with r²SCAN+rVV10, the best at each charge that the defect held. A relaxation stops, often at its first step in the second functional, once it is predicted to gain under 4 meV more in the first or 8 meV in the second, and that gain is counted. One that runs out of steps may have up to 50 meV left. The size correction (after Kumagai and Oba) uses a static permittivity of 12.6 to 13.7 by axis, from our DFT code's perturbation theory with r²SCAN. That functional gives this crystal a direct gap of only 0.48 eV, so the permittivity is a rough one, from a coarse k-mesh that avoids the points of high symmetry. Of two sites it is on the one that is lowest at a charge of +1, by 0.01 eV in PBEsol. Its other charges were started only there, and on another site its levels may differ.", "VASP then ran DD-RSH-CAM on two of the defect's structures and on the perfect cell, with the atoms held. Those are the states that were stable in r²SCAN or might become so, and the hybrid hasn't tested any other charge. The valence-band top is the perfect cell's highest level, moved by r²SCAN's step from its k-point to the true top, and the gap of 1.3 eV is DD-RSH-CAM's by our DFT code. These values leave out spin–orbit coupling, which narrows the ground state's gap by 0.10 eV. DD-RSH-CAM's share of exact exchange falls from 100% at short range to 12% at long range, which is the inverse of the crystal's electronic permittivity, and is half way between at 0.4 Å.", "As the Fermi level rises through the gap, the defect's charge goes from +1 to 0. (+1/0) is shallow: no deeper state of its electron was found, and a hydrogen-like model with a calculated band mass of 0.076 free-electron masses binds it by under 0.01 eV. No negative state was found to be stable in the gap.", "Counting from the valence-band top, the study from r²SCAN+rVV10's energies, in HSE06's gap of 0.9 eV, has (+1/0) shallow, under 0.01 eV from the conduction-band bottom by a hydrogen-like model.", "At a charge of +1, it has 4 Se at 2.60 Å, where Cd had 4 Se at 2.64 Å.", "In DD-RSH-CAM some of the charge is in a band at a charge of 0, so that state is left out.", "At a charge of −1 the extra electrons spread widely from each of the search's usual starting structures that settled in PBEsol, whose conduction band lies too low. So three distorted starting structures were relaxed again at a k-point where that band lies 0.66 eV higher. The lowest structure that kept those electrons localised was relaxed in r²SCAN+rVV10 at the usual k-point, and kept them there too.", "These further numbers aren't settled. A state at a charge of 0 isn't counted, since some of the charge is in a band. If it is counted, then by DD-RSH-CAM's own states, at +1 and 0, (+1/0) lies 0.73 eV inside the conduction band. The energy of so spread an electron depends on the cell. At its one k-point, the perfect crystal's lowest empty level lies 1.11 eV above the conduction-band bottom, and the electron gains up to 0.20 eV by exchange with itself.", "The remaining notes are on the crystal's structure and ground state.", "In r²SCAN+rVV10, a gap as narrow as this crystal's is often half the real one, or less."]}, "run_times": {"this_property": ["Our DFT code, r²SCAN DFPT permittivity and Born charges with their ground state (12 atoms, 5×5×5 k-mesh, further k-points of its own for the field's response): 3.6 min on 16 vCPUs (AMD EPYC).", "Our DFT code, RPA@r²SCAN dielectric matrix at one q-point with its ground state (12 atoms, 3 k-points, 1,431 empty bands, 150 eV screening cutoff): 66 s on 16 vCPUs (AMD EPYC).", "Our DFT code, DD-RSH-CAM single point (12 atoms, 60 k-points): 4.1 min on 32 vCPUs (AMD EPYC).", "Our DFT code, r²SCAN single point, 2 runs (12 atoms): 16 s (3×3×3 k-mesh) and 46 s (5×5×5 k-mesh) on 4 vCPUs (AMD EPYC).", "Our DFT code, r²SCAN single point with band energies (12 atoms, 84 k-points, bands at 136 k-points): 34 s on 16 vCPUs (AMD EPYC).", "Our DFT code, r²SCAN single point with band energies, 2 runs (12 atoms): 28 s (63 k-points, bands at 4 k-points) and 34 s (84 k-points, bands at 5 k-points) on 4 vCPUs (AMD EPYC).", "Our DFT code, HSE06 single point (12 atoms, 60 k-points): 2.1 min on 32 vCPUs (AMD EPYC).", "Our DFT code, r²SCAN DFPT permittivity and Born charges with their ground state (12 atoms, 3×3×3 k-mesh): 4.6 min on 16 vCPUs (AMD EPYC).", "Our DFT code, r²SCAN DFPT Γ-point phonons with their ground state (12 atoms, 3×3×3 k-mesh): 34 min on 16 vCPUs (AMD EPYC).", "pydefect, finite-size charge corrections, 10 runs: 1 to 3 s each on 4 vCPUs, summing to 19 s.", "Its runs, timed or not, include those on the perfect crystal, and the semilocal search for the defect's structures."]}}